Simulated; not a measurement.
{"formula": "Cu2ZnSiSeS3", "space_group": "Cm", "property": "orbital make-up of the electronic states", "method": {"name": "r²SCAN, with Löwdin's projections of the states", "program": "our DFT code", "known_error": "In our tests on 61 crystals, our DFT code and VASP agreed within 0.05 eV on a centre and 1 point on a share nine times in ten, but another choice of orbitals often changes a share by 10 to 60% of itself, and typically moves a centre by 0.1 eV, or by 0.3 for an early metal's d and 0.7 for a metal's p."}, "notes": ["Our DFT code projects the states on free atoms' orbitals, made orthogonal by Löwdin's method, and our own script averages over energy, so counts and shares are approximate.", "A shell's centre is the mean energy of the middle 80% of its filled states, over all its element's atoms, and its marks are the means around their 10% and 90% points. Its count includes its share of the bonds, so a formally empty shell has one too.", "In our tests against measurement (in arXiv:1505.05245 and arXiv:2007.11150), r²SCAN put the d states of Zn and Cd 1.6 to 3.2 eV too high.", "Energies are from the valence-band top, and states are counted down to −12 eV, or −17 for Zn 3d, Si 3p, Se 4p and S 3p. A shell may have gaps between its marks, so its centre is a mean and needn't be a level. Weight in a distant band can pull a mark far out, and the centre too.", "The shares of the highest filled and the lowest empty state are means over any states that are degenerate with them. Those within 0.3 eV can differ, since a flatter band nearby can outweigh that state.", "These states are calculated without spin–orbit coupling, which would split Se 4p.", "The remaining notes are on the crystal's structure and ground state.", "r²SCAN puts Cu's and Ag's filled d levels too high, so such a compound's gap is typically 0.6 to 1.1 eV too narrow, and can close."], "caution": "Some of these results are doubtful; see the notes after them.", "structure": {"cell": {"a": 7.52, "b": 7.456, "c": 6.494, "beta": 124.99}, "sites": [["Cu", "4b", 0, 0.2341, 0], ["Zn", "2a", 0.4942, 0, 0.4802], ["Si", "2a", 0.9834, 0, 0.4814], ["Se", "2a", 0.3543, 0, 0.7406], ["S", "2a", 0.8759, 0, 0.7255], ["S", "4b", 0.3677, 0.2673, 0.2394]], "relaxed_in": "r²SCAN", "starting_structure": "a calculated one from the Open Quantum Materials Database"}, "values": {"filled_shells": {"Cu 3d": {"electrons_per_atom": 9.8, "centre_eV": -1.87, "lower_mark_eV": -3.9, "upper_mark_eV": -0.7}, "Zn 3d": {"electrons_per_atom": 10.0, "centre_eV": -7.52, "lower_mark_eV": -7.7, "upper_mark_eV": -6.8}, "Si 3p": {"electrons_per_atom": 2.2, "centre_eV": null, "lower_mark_eV": null, "upper_mark_eV": -2.8}, "Se 4p": {"electrons_per_atom": 4.8, "centre_eV": -3.78, "lower_mark_eV": -6.6, "upper_mark_eV": -0.8}, "S 3p": {"electrons_per_atom": 4.9, "centre_eV": -4.46, "lower_mark_eV": -7.2, "upper_mark_eV": -1.3}}, "shares_within_0.3_eV_of_the_valence_band_top_percent": {"Cu 3d": 49, "S 3p": 28, "Se 4p": 18, "Si 3p": 1, "the rest": 3}, "shares_within_0.3_eV_of_the_conduction_band_bottom_percent": {"S 3p": 11, "Se 4p": 5, "Cu 3d": 3, "Si 3p": 1, "the rest": 80}, "shares_of_the_highest_filled_state_percent": {"Cu 3d": 46, "S 3p": 29, "Se 4p": 22, "Si 3p": 1, "the rest": 2}, "shares_of_the_lowest_empty_state_percent": {"S 3p": 7, "Se 4p": 4, "Cu 3d": 3, "the rest": 86}}, "ground_state": {"method": "r²SCAN", "program": "our DFT code", "energy_above_hull_meV_per_atom": 10, "magnetic_order": "none"}, "notes_on_the_results": {"notes": ["Part of Si 3p lies far down, among the s bands, which pull its lower mark down to −14.3 eV, and can pull its centre too, which comes out at −7.78 eV, so neither is given as a value.", "The rest of the states lies in shells that aren't named, such as most elements' outer s, or in no orbital, as between the atoms. At the conduction-band bottom it is so large that the named shells are a poor description. Most metals' empty p shells aren't projected on, so their neighbours' counts and shares take in part of that weight."]}, "run_times": {"this_property": ["Our DFT code, r²SCAN single point with density of states (8 atoms, 180 k-points, 1,584-point k-mesh for the density of states): 40 s on 16 vCPUs (AMD EPYC)."]}}